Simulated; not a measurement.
{"film": "amorphous In–Zn oxide (In:Zn = 1:3)", "defect": "one H in an oxygen vacancy", "method": "Plane-wave PAW DFT in VASP 6.6.1, with the potentials In_d, Ga_d_GW, Zn, O and H, at 450 eV, in a periodic amorphous cell of about 72 metal atoms, made self-consistent at the one k-point (¼, ¼, ¼). Each run begins with a rough one in PBEsol, which in a charged cell gives a BRMIX warning, as it starts from neutral atoms. Every run is a single point at a structure that r²SCAN relaxed in our DFT code, in a cell that a learned potential had quenched. A defect's structure is a minimum from a search about one site. It needn't be the lowest there, nor its charge the stable one. The cell has one defect for about 100 O, and a uniform background cancels any charge. Its O are matched to the perfect film's by the least movement, which also names any vacant site, and a distance from the defect is from the nearest of that site and its H. r²SCAN and LAK are meta-GGAs, and HSE06 is a screened hybrid. A shift is a core electron's binding energy, as XPS sees it, less its element's mean in the perfect cell. An initial-state shift has no hole, and is that of the depth of r²SCAN's 1s level, for the metals too. A shift with the hole comes from the cost in total energy of taking an electron from one atom's O 1s, In 3d, Ga 2p or Zn 2p shell and out of the cell, while the valence electrons relax, without spin, and the atoms and the other core electrons are held. That cost less the 1s level's depth is set against its mean over eight O, or two atoms of that metal, drawn at random from the perfect cell, and the difference is added to the initial-state shift. A defect's cell is aligned with the perfect one on the levels of the half of the atoms that lie furthest from the defect. The atoms described are any hydroxyl's O, the nearest metal to any H on metal and, where electrons are trapped, the nearby metal or pair of metals whose spheres gain most s electrons in r²SCAN. Beside an H, those must also match the metals that hold the electrons in our DFT code. If that leaves no O or no metal, the most changed one is added, which is that within 4 Å whose 1s level the defect moves most, up or down. In, Ga and Zn count as bonded to O within 2.65, 2.35 and 2.5 Å, and to H within 2.45, 2.2 and 2.25, and H to O within 1.3.", "film's_making": "The film is modelled by 7 cubic, periodic and stoichiometric cells of 153 atoms, with no surface and no hydrogen of their own. A learned potential cooled each from a melt, at 30 K/ps from 1,900 to 700 K, at no pressure. Most compositions were cooled more slowly, but those like this one then tend to crystallise. 3 more of this film's cells were dropped for beginning to crystallise. r²SCAN relaxed the cells to zero pressure, though a cube keeps a shear stress of about 1 GPa, and aged them: it put a vacancy (neutral, and +2) or a proton at each O, or a hydride beside each metal atom, relaxed, undid that and relaxed again, and kept any form that was over 0.04 eV lower with no O–O or metal–metal bond. A wider search can still find lower ones. A sputtered or ALD film isn't made so, and its structure may differ.", "known_errors": "An initial-state shift can have the wrong sign beside a defect: in our first 450 or so defects, r²SCAN's hole added 0.4 to 1.0 eV at a hydroxyl, and took 0.3 to 1.0 eV from a metal with trapped electrons, 0.2 ± 0.1 from a hydride's metal and 0.1 ± 0.2 from an O beside a vacancy. Beside a charged defect that was alone, with no free carriers, the shifts would be roughly 0.2 eV higher for each positive charge and lower for each negative one, which can be 100% of them, and that isn't added. The few drawn atoms leave the zero of the shifts with a hole unsure by about 0.04 eV, or 8% of a shift of 0.5 eV. In five defects' cells, a cutoff of 600 eV or four k-points moved r²SCAN's shifts by at most 0.01 eV, or 2% of their mean size. Between gases, such shifts were within about 5% of those of PySCF with all electrons, though each metal had only two or three gases. No larger cell was tried, and no second code has repeated a film.", "lab_check": "Against hydroxyls' measured O 1s shifts in eight crystalline hydroxides and oxyhydroxides, r²SCAN's were 14% (0.16 eV) off on average, mostly too small, which passes our bar of 25%. LAK's and HSE06's were 12% off. In amorphous InGaZnO₄, ZnGa₂O₄ and ZnAl₂O₄, seven separations of O 1s from a metal's line, less the same in that metal's own oxide, were 92% (0.23 eV) off in r²SCAN, which misses that bar, though the sources themselves scatter by 0.1 to 0.3 eV. The shifts of metal–metal bonds in GaSe and InSe had the right sign and were 33% too small, but are too few for a test. No shift at a vacancy or a hydride was checked.", "series": "XPS shifts: single H atoms in oxygen vacancies in amorphous In–Zn oxide (In:Zn = 1:3)", "cell": {"name": "cell 1, site 94", "atoms_with_no_defect": "In18 Zn54 O81", "side_Å": 12.35, "film's_density_g/cm³": 6.03}, "charge": "−1", "hydrogen_is": "H on metal", "metals_about_the_vacant_site_in_the_perfect_film": "In2Zn", "atoms_within_4_Å_of_the_defect_or_described_below,_by_their_numbers_in_this_cell,_xyz_in_Å": "the vacant site: -1.03 -0.76 0.02; H 152: 0.00 0.00 0.00; Zn 62: 0.05 -0.51 -1.53; Zn 48: 1.35 0.25 1.28; In 11: -1.86 0.74 1.17; In 7: -1.09 -1.94 1.88; O 94: 0.22 1.44 -2.00; O 135: -0.03 0.90 2.44; O 116: 1.06 -1.76 1.62; O 123: -1.05 -1.82 -2.37; Zn 46: -1.93 -2.98 -1.09; Zn 71: 1.12 2.43 -0.55; O 143: 2.58 1.06 -0.04; O 90: 1.84 -1.49 -1.70; O 127: -1.30 -3.72 0.63; O 145: -3.87 0.57 0.30; O 151: -1.78 2.58 -0.31; O 113: -3.67 -2.46 -0.31; Zn 28: 2.10 -2.43 0.08; Zn 35: -4.19 -0.75 -1.18; Zn 29: 2.95 0.06 -1.66; O 110: 0.88 3.31 1.19; Zn 55: -1.22 2.68 -2.27; O 129: -2.87 -2.61 2.82; O 97: 3.06 0.27 2.52", "about_this_form": ["A wider search in r²SCAN has since found a lower form at this site and charge.", "In r²SCAN this form's highest filled level lies over the conduction edge or within 0.3 eV of it, so in a larger cell the band may take its electrons.", "Its H is bonded as at charge +1, and metals nearby trap the two further electrons. Except in Ga-rich films with no In, such forms nearly always lie over their site's form at +1 in HSE06, even with the Fermi level at the conduction edge."], "atoms": [{"line": "O 1s of atom 123", "is": "the most changed O within 4 Å", "neighbours_(and_how_many_O_each_metal_has)": "Zn at 1.90 Å (3 O), Zn at 1.95 Å (4 O), Zn at 2.02 Å (4 O), Zn at 2.16 Å (5 O)", "from_the_defect_Å": 2.62, "in_the_perfect_film": "Zn at 1.92 Å (4 O), Zn at 1.93 Å (4 O), Zn at 1.96 Å (4 O), Zn at 2.02 Å (5 O)", "moved_from_there_Å": 0.25, "initial-state_shift_in_r²SCAN_eV": 0.06, "of_which_the_change_from_the_perfect_film_eV": 0.47, "shift_with_the_hole_eV": {"r²SCAN": 0.09, "LAK": 0.1, "HSE06": 0.06}}, {"line": "Zn 2p of atom 62", "is": "the nearest metal to an H on metal", "neighbours": "O at 1.90, 2.01 and 2.05 Å; H at 1.62 Å; nearest metal Zn at 2.97 Å", "from_the_defect_Å": 1.62, "in_the_perfect_film": "O at 1.92, 1.92, 1.97 and 2.05 Å; nearest metal Zn at 2.95 Å", "moved_from_there_Å": 0.1, "initial-state_shift_in_r²SCAN_eV": 0.37, "of_which_the_change_from_the_perfect_film_eV": 0.8, "shift_with_the_hole_eV": {"r²SCAN": -0.06, "LAK": -0.12, "HSE06": -0.09}}, {"line": "In 3d of atom 11", "is": "a metal with a share of the trapped electrons", "neighbours": "O at 2.19, 2.21, 2.24 and 2.36 Å; H at 2.32 Å; nearest metal In at 2.88 Å", "from_the_defect_Å": 2.06, "in_the_perfect_film": "O at 2.09, 2.13, 2.16, 2.18, 2.32 and 2.40 Å; nearest metal Zn at 3.11 Å", "moved_from_there_Å": 0.18, "s_electrons_gained_in_r²SCAN": 0.13, "initial-state_shift_in_r²SCAN_eV": 0.33, "of_which_the_change_from_the_perfect_film_eV": 0.48, "shift_with_the_hole_eV": {"r²SCAN": -0.27, "LAK": -0.32, "HSE06": -0.32}}, {"line": "In 3d of atom 7", "is": "a metal with a share of the trapped electrons", "neighbours": "O at 2.12, 2.17, 2.19 and 2.29 Å; nearest metal In at 2.88 Å", "from_the_defect_Å": 2.2, "in_the_perfect_film": "O at 2.07, 2.10, 2.10, 2.15 and 2.20 Å; nearest metal In at 3.12 Å", "moved_from_there_Å": 0.34, "s_electrons_gained_in_r²SCAN": 0.1, "initial-state_shift_in_r²SCAN_eV": -0.03, "of_which_the_change_from_the_perfect_film_eV": 0.28, "shift_with_the_hole_eV": {"r²SCAN": -0.6, "LAK": -0.67, "HSE06": -0.67}}], "other_atoms_within_4_Å": {"columns": "the atom (and its neighbours), its distance from the defect in Å, its initial-state shift in r²SCAN, and the change in that from the perfect film, in eV", "rows": ["Zn 48 (4 O and 1 H, was 4 O) 1.87 -0.01 -0.08", "O 94 (Zn4) 2.47 -0.03 -0.22", "O 135 (In2Zn2) 2.60 -0.24 -0.24", "O 116 (In2Zn2) 2.61 -0.13 -0.03", "Zn 46 (4 O) 2.64 0.05 0.37", "Zn 71 (4 O) 2.73 0.45 -0.01", "O 143 (InZn3) 2.79 -0.06 -0.08", "O 90 (Zn4) 2.91 0.43 0.01", "O 127 (InZn3) 3.04 0.33 0.03", "O 145 (In2Zn2) 3.15 0.23 0.11", "O 151 (In2Zn2) 3.15 0.26 0.04", "O 113 (Zn4) 3.16 0.30 0.18", "Zn 28 (4 O) 3.21 -0.12 0.03", "Zn 35 (4 O) 3.38 0.29 0.10", "Zn 29 (4 O) 3.39 0.15 0.05", "O 110 (InZn3) 3.63 -0.08 -0.06", "Zn 55 (4 O) 3.72 0.22 -0.08", "O 129 (In2Zn2, was In3Zn) 3.83 -0.55 -0.30", "O 97 (In3Zn) 3.97 -0.13 -0.03"]}, "initial-state_shifts_in_r²SCAN_of_the_cell's_80_O": {"mean_change_from_the_perfect_film_of_the_13_within_4_Å_eV": -0.01, "greatest_eV": {"here": 0.62, "at_the_same_sites_in_the_perfect_film": 0.66}, "number_over_+0.8_eV": {"here": 0, "at_the_same_sites_in_the_perfect_film": 0}}, "rough_addition_to_the_shifts_beside_the_defect_if_it_were_alone,_with_no_background_or_free_carriers,_as_a_point_charge_in_the_film's_calculated_static_permittivity_eV": -0.21, "mean_seconds_for_one_hole_on_16_vCPUs,_with_the_last_two_starting_from_r²SCAN's_orbitals": {"the start in PBEsol": 328, "r²SCAN": 306, "LAK": 376, "HSE06": 2060}, "run_times": ["r²SCAN ground state, with core levels and field gradients, in VASP, 2 runs (153 atoms): 464 to 590 s each on 16 vCPUs (AMD EPYC).", "single points with a core hole in r²SCAN, then LAK, then HSE06, in VASP, 4 runs (153 atoms): 2,290 to 3,921 s each on 16 vCPUs (AMD EPYC, Intel Xeon).", "LAK ground state, with core levels and field gradients, in VASP (153 atoms): 776 s on 16 vCPUs (AMD EPYC).", "HSE06 ground state, with core levels and field gradients, in VASP (153 atoms): 2,889 s on 16 vCPUs (AMD EPYC)."]}